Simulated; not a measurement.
{"formula": "HoCr6Ge6", "space_group": "Amm2", "property": "orbital make-up of the electronic states", "method": {"name": "r²SCAN, with Löwdin's projections of the states", "program": "our DFT code", "known_error": "In our tests on 61 crystals, our DFT code and VASP agreed within 0.05 eV on a centre and 1 point on a share nine times in ten, but another choice of orbitals often changes a share by 10 to 60% of itself, and typically moves a centre by 0.1 eV, or by 0.3 for an early metal's d and 0.7 for a metal's p."}, "notes": ["Our DFT code projects the states on free atoms' orbitals, made orthogonal by Löwdin's method, and our own script averages over energy, so counts and shares are approximate.", "A shell's centre is the mean energy of the middle 80% of its filled states, over all its element's atoms, and its marks are the means around their 10% and 90% points. Its count includes its share of the bonds, so a formally empty shell has one too.", "Energies are from the Fermi level, and states are counted down to −17 eV. A shell may have gaps between its marks, so its centre is a mean and needn't be a level. Weight in a distant band can pull a mark far out, and the centre too.", "Densities of states are of both spins, and are converged to about 5%, except beside narrow peaks and in dips. Those at the Fermi level are averaged over about 0.1 eV, so beside a steep edge they take in its tail.", "The rest of the states lies in shells that aren't named, such as most elements' outer s, or in no orbital, as between the atoms. Most metals' empty p shells aren't projected on, so their neighbours' counts and shares take in part of that weight.", "The d shell of Ho is wide enough to take in part of the neighbours' states, so its weight in the filled states and at the Fermi level can be too high.", "The remaining notes are on the crystal's structure and ground state.", "Ho is calculated as trivalent, with its 4f electrons held in the core, so their moment and levels are left out. Its PAW file is pslibrary's, regenerated with an added f projector that was set by agreement with VASP.", "r²SCAN puts the magnetic metals Cr, Fe and Co too low in energy beside many of their compounds, so one that has been made can seem unstable, most of all where that element is among its competing phases.", "r²SCAN can give a metal moments that are too large, or that the real one lacks, and can choose the wrong order.", "r²SCAN's large moments on Cr made several metals' volumes over 5% too large in our tests."], "caution": "The crystal's structure or ground state is in some doubt; see the notes after the results.", "structure": {"cell": {"a": 8.276, "b": 9.348, "c": 5.276}, "sites": [["Ho", "2a", 0, 0, 0], ["Cr", "4c", 0.2527, 0, 0.4789], ["Cr", "8f", 0.2505, 0.2437, 0.2613], ["Ge", "4c", 0.3466, 0, 0.9792], ["Ge", "4d", 0, 0.1619, 0.5073], ["Ge", "4e", 0.5, 0.1646, 0.5137]], "relaxed_in": "r²SCAN", "starting_structure": "a calculated one from the Materials Project"}, "values": {"filled_shells": {"Ho 5d": {"electrons_per_atom": 2.3, "centre_eV": -3.26, "lower_mark_eV": -8.8, "upper_mark_eV": -0.7}, "Cr 3d": {"electrons_per_atom": 5.1, "centre_eV": -2.38, "lower_mark_eV": -4.8, "upper_mark_eV": -0.8}, "Ge 4s": {"electrons_per_atom": 1.4, "centre_eV": -9.07, "lower_mark_eV": -11.3, "upper_mark_eV": -4.6}, "Ge 4p": {"electrons_per_atom": 2.9, "centre_eV": -3.52, "lower_mark_eV": -7.0, "upper_mark_eV": -1.2}}, "states_at_the_fermi_level_per_eV_per_atom": 0.32, "mean_states_per_eV_per_atom_in_ranges_from_the_fermi_level": {"−1.5 to 0 eV": 0.51, "−0.3 to 0 eV": 0.28, "0 to 0.3 eV": 0.46, "0 to 1.5 eV": 0.67}, "shares_at_the_fermi_level_percent": {"Cr 3d": 65, "Ge 4p": 18, "Ho 5d": 9, "Ge 4s": 3, "the rest": 5}, "states_at_the_fermi_level_per_eV_per_atom_of_its_element": {"Ho 5d": 0.36, "Cr 3d": 0.44, "Ge 4s": 0.022, "Ge 4p": 0.12}}, "ground_state": {"method": "r²SCAN", "program": "our DFT code", "energy_above_hull_meV_per_atom": 9, "magnetic_order_without_4f_moments": "antiferromagnetic"}, "notes_on_the_results": {"notes": ["Within 1.5 eV of the Fermi level the density of states, per eV and atom and averaged over about 0.1 eV, is highest (0.94) at the upper end of that range. Within 1.5 eV of the Fermi level it is lowest (0.25) at −0.20 eV.", "The remaining notes are on the crystal's structure and ground state.", "The crystal's relaxation began in space group P6/mmm with 13 atoms in the primitive cell, and didn't keep that symmetry.", "One compound that might be among its lowest competing phases, Cr₁₁Ge₈ (from the Materials Project, space group Pnma, with 76 atoms in its primitive cell), went uncalculated, so the energy above the hull may be too low.", "A non-collinear magnetic order, of which none was calculated, is likely to be lower."]}, "run_times": {"this_property": ["Our DFT code, r²SCAN single point with density of states (26 atoms, 140 k-points, 728-point k-mesh for the density of states, spin-polarised): 7.8 min on 16 vCPUs (AMD EPYC)."]}}